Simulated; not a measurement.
{"formula": "KLiPa2Se5", "space_group": "I4/mcm", "property": "relaxed structure and formation energy", "method": {"name": "r²SCAN+rVV10", "program": "dft", "known_error": "On compounds of Pa to Cm in our tests, with or without rVV10, it missed over 50 measured formation enthalpies by 0.07 to 0.08 eV per atom and 147 volumes by 2.2% on average. Its competing phases and elements may have used any of our builds. Put on one zero, their energies agreed within 0.13 meV per atom in nine of ten, but about one magnetic run in fifty ended in another state."}, "notes": ["A learned potential took the relaxation's first steps, and DFT finished it. No distortion of lower symmetry was looked for, except any that an order of spins or orbitals brings, so the crystal may be unstable against one.", "The values with spin–orbit coupling rest on a further run, with no atom moved and the spins started along c. All the others leave it out. With Pa to Cm we haven't tested the coupling's effect on the formation energy against measurement, and it can differ much between functionals and between programs.", "The hull is built from a list of measured and predicted phases of these elements, in the same method. Most of those were relaxed by a learned potential and then loosely by DFT, which in a few left the potential's cell as it was.", "In our tests the cohesive energies of Th to Cm missed by up to 1 eV per atom.", "A label such as Se1 counts that element's sites, in the structure's order.", "The formation energy is relative to bcc K, bcc Li, tetragonal Pa and trigonal Se.", "Our list of phases has no other structure of this formula, so none was compared.", "Few compounds of Pa have been made, so a missing competing phase is likelier than usual.", "A partly filled 5f shell has several states in r²SCAN, and a calculation can end in one that is up to 0.1 eV per atom above the lowest, with another gap and another ranking of the magnetic orders.", "The moments on protactinium are the spins alone, without the orbital moment, which opposes the spin and is usually as large or larger. The real moments on protactinium, and their order, may be quite different, or they may vanish.", "Protactinium has no stable isotope, so this crystal is radioactive.", "r²SCAN+rVV10 can choose the wrong magnetic order, or give one to a crystal that really has none."], "caution": "Some of these results are doubtful; see the notes after them.", "values": {"formation_energy_eV_per_atom": -1.619, "energy_above_hull_meV_per_atom": 0, "cohesive_energy_eV_per_atom": 4.93, "band_gap_eV": 0.06, "gap_is_direct": false, "least_direct_gap_eV": 0.16, "density_g_per_cm3": 6.62, "volume_Å3_per_atom": 25.18, "magnetic_order": "ferromagnetic", "kind_of_order_is_decided_in_this_method": false, "net_moment_μB_per_formula_unit": 2.0, "formation_energy_with_spin_orbit_eV_per_atom": -1.625, "band_gap_with_spin_orbit_eV": 0.0, "dimensions_of_bonding": 3, "is_polar": false, "nearest_neighbours_Å": {"Li–Se": 2.45, "Pa–Se": 2.84, "K–Se": 3.51}, "neighbours": {"K": "10 Se (8 at 3.51 and 2 at 3.64 Å)", "Li": "4 Se at 2.45 Å [LiSe₄, with angles of 85 and 123°]", "Pa": "8 Se (2 at 2.84, 2 at 2.98 and 4 at 3.03 Å) and 1 Pa at 3.49 Å", "Se1": "4 Pa at 2.98 Å and 2 K at 3.64 Å", "Se2": "1 Li at 2.45 Å, 3 Pa (1 at 2.84 and 2 at 3.03 Å) and 2 K at 3.51 Å"}, "shortest_distances_of_other_pairs_Å": {"K–Li": 3.94}, "lowest_mixture_of_other_formulas": [{"formula": "K2Pa2Se5", "space_group": "Cmce", "share_of_atoms": 0.5, "formation_energy_eV_per_atom": -1.653, "structure_is_from": "Alexandria"}, {"formula": "Li2PaSe3", "space_group": "Fddd", "share_of_atoms": 0.333, "formation_energy_eV_per_atom": -1.537, "structure_is_by_analogy": true}, {"formula": "PaSe2", "space_group": "Pnma", "share_of_atoms": 0.167, "formation_energy_eV_per_atom": -1.637, "structure_is_by_analogy": true}], "energy_above_that_mixture_meV_per_atom": -7}, "structure": {"cell": {"a": 7.886, "c": 14.578}, "sites": [["K", "4a", 0, 0, 0.25], ["Li", "4b", 0, 0.5, 0.25], ["Pa", "8h", 0.1566, 0.6566, 0], ["Se", "4c", 0, 0, 0], ["Se", "16l", 0.149, 0.649, 0.3738]], "relaxed_in": "r²SCAN+rVV10", "before_relaxation": {"source": "a calculated one from the Alexandria database", "space_group": "I4/mcm", "cell": {"a": 7.931, "c": 14.863}, "sites": [["K", "4a", 0, 0, 0.25], ["Li", "4b", 0, 0.5, 0.25], ["Pa", "8h", 0.1578, 0.6578, 0], ["Se", "4c", 0, 0, 0], ["Se", "16l", 0.1472, 0.6472, 0.3765]]}}, "notes_on_the_results": {"notes": ["Through its 4 Se, Li shares edges with 4 Pa, and corners with 4 Pa. Through its 8 Se, Pa shares faces with 5 Pa, edges with 2 Li, and corners with 2 Li and 2 Pa. That count leaves out K.", "The relaxed crystal is itself among the listed phases, one from Alexandria.", "The magnetic order is undecided, since the lowest states are too close to rank with confidence.", "The band gap is indirect, from the zone-boundary point k = (0, 0, 1) to a point near k = (0.33, 0.33, 0). Both edges of the gap belong to the majority spin. The least direct gap within one spin lies at a point near k = (0.29, 0.29, 0). r²SCAN puts the filled 5f levels of protactinium too high and the empty ones too low, so the real gap may be much wider than r²SCAN's. Here k is in the reciprocal axes of the conventional cell.", "With spin–orbit coupling it has no gap, as the valence and conduction bands, of both spins together, touch."]}, "run_times": {"relaxation_and_ground_state": ["The learned potential PET-MAD, first guess at the structure, which DFT may not use (18 atoms): 17 s on 4 vCPUs (Intel Xeon).", "r²SCAN+rVV10 single point (18 atoms, 3×3×3 k-mesh, spin-polarised): 73 s on 4 vCPUs (Intel Xeon).", "r²SCAN+rVV10 single point, 15 runs: from 7 s (18 atoms, 5×5×5 k-mesh, light settings) to 3.1 min (72 atoms, 32 k-points, spin-polarised, light settings) on 16 vCPUs (Intel Xeon), summing to 14 min.", "r²SCAN+rVV10 relaxation, 2 runs (spin-polarised): 49 s (18 atoms, 5×5×5 k-mesh, 6 steps) and 57 s (36 atoms, 36 k-points, 5 steps) on 16 vCPUs (Intel Xeon).", "r²SCAN+rVV10 single point (18 atoms, 5×5×5 k-mesh, spin-polarised, light settings): 1.9 min on 16 vCPUs (Intel Xeon).", "r²SCAN+rVV10 single point with band energies, 3 runs (18 atoms, spin-polarised): from 32 s (75 k-points, bands at 14 k-points) to 70 s (256 k-points, bands at 62 k-points) on 16 vCPUs (Intel Xeon), summing to 2.5 min.", "r²SCAN+rVV10+SOC single point with band energies (18 atoms, 75 k-points, bands at 14 k-points): 89 s on 16 vCPUs (Intel Xeon).", "Together these used 5.9 vCPU-hours."]}}